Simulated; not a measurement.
{"step": "CHCCHCHCCH2C* + O* → CCH2CCHCHCC* + OH*", "face": "Ir(100)", "about": "Part of a network of reactions for the thermal atomic layer deposition of Ir on itself. The slab was cut from the crystal at rev-vdW-DF2's lattice (a = 3.859 Å), and is 7.7 Å thick, with its lowest 60% of atoms held. In rev-vdW-DF2 its surface energy is 22% above that of the lowest face that was tried, (111). In rev-vdW-DF2's tests of this slab with Cl, CO and an adatom, a finer k-mesh than the energies' moved an energy of adsorption by up to 0.009 eV (0.5%), a wider cell (where the site was the same) by 0.02 eV (0.9%), and more held layers by 0.06 eV (3.3%), where the percentages are of those energies' mean size. This face is as it was cut. A real clean Ir(100) takes on a denser, nearly hexagonal top layer, which many adsorbates undo, and which wasn't calculated.", "method": "Plane-wave PAW DFT in our DFT code. rev-vdW-DF2 made the structures and vibrations, from starts that learned potentials proposed, and r²SCAN+rVV10, optB88-vdW and RPBE are single points on those structures. optB88-vdW is close kin to rev-vdW-DF2, so their agreement shows little, and RPBE has no dispersion, so it binds large fragments too weakly. A star marks what is adsorbed. Each fragment is alone in its cell on a clean face, where a film that grows is crowded and rough. Energies are electronic, with no zero-point energy unless they say so. The slab is Ir80, with its lowest 48 atoms held, in a cell of 1.19 nm² by 25 Å, with a dipole correction. Its k-mesh is 2×2 shifted for structures and 3×3 shifted for energies, which are extrapolated from a Gaussian smearing of 0.2 eV. Each energy had a search for lower electronic states. rev-vdW-DF2's also tested for a magnet, and the other methods have spin only where it found one. Wavenumbers are with the slab held still, so by the reduced mass the stretch of a bond to one of its atoms is too low, by up to about half where that atom is much the lighter. Reactants and products are each at their lowest found, and apart, from runs that aren't among those timed here. Atoms count as bonded within 1.22 times the sum of their covalent radii plus 0.1 Å, and hollows of different stacking aren't told apart.", "search": "The learned potential PET-MAD began 18 scans and 40 guesses with the bonds half made, and refined the lowest, which it also tried at 24 other places. Another learned potential climbed from 32 copies of the lowest tops. DFT tried 2 of the lowest paths, and a lower one may exist. Moves between sites and conformers are taken to be faster than the step. One calculator jumped between all these structures, which is the likely cause of any warning on its trajectory's energy.", "known_errors": ["Against 15 barriers of small molecules on Ru, Rh, Ir and NiAl, derived from measurements (three are those of functionals that match molecular beams, one of them RPBE), the mean absolute error was 0.41 eV (46% of the mean size) in rev-vdW-DF2, 0.50 (55%) in r²SCAN+rVV10, 0.35 (39%) in optB88-vdW and 0.16 (18%) in RPBE. On average rev-vdW-DF2 put the 7 from the gas 0.56 eV (77%) too low, the 5 splittings on the surface 0.29 eV (31%) too low and the 3 recombinations 0.28 eV (22%) too high. In rev-vdW-DF2, 29 differences between them of over 0.2 eV (0.87 on average) were 58% off, and 86% had the right sign. So rev-vdW-DF2 missed our pass mark (0.2 eV and 25%, with differences under 50% off and 85% right in sign). RPBE met it. Trends between faces are barely tested. No measured case had a halogen, a precursor or a large ligand, or was on Mo or a silicide.", "A random 162 steps were searched again on PET-MAD alone, about three times as hard and from another seed. In rev-vdW-DF2 its top was over 0.1 eV lower (about 14% of a typical barrier) in 24, and that much higher in 11. Only 10 of the lower ones were converged saddles that lead to the products, and those were at most 0.5 eV lower.", "As a test of the program alone, VASP made r²SCAN+rVV10 single points on the same structures for 1099 steps of smaller fragments without spin. Its barriers differed from our DFT code's by a mean 0.004 eV (0.6% of their mean size), and by at most 0.03."], "outcome": "The top is a saddle that was converged on DFT's forces, with a negative curvature along its mode. DFT relaxations from its two sides gave the structures before and after it. Those could stop at 0.05 eV/Å, so either may be a shelf and no true minimum.", "top_above_the_reactants_eV": {"rev-vdW-DF2": 1.41, "r²SCAN+rVV10": 1.44, "optB88-vdW": 1.45, "RPBE": 1.43, "range": "0.04 eV, 3% of their mean size (0.04 eV without RPBE)"}, "reaction_energy_eV": {"rev-vdW-DF2": 0.26, "r²SCAN+rVV10": 0.17, "optB88-vdW": 0.3, "RPBE": 0.26, "range": "0.13 eV, 53% of their mean size (0.13 eV without RPBE)", "signs": "agree"}, "rates": {"about": "By transition-state theory, at kT/h over the highest in free energy of the top and the two sides, with no tunnelling, diffusion or count of equivalent paths. Where two fragments meet, a constant is per site, and is to be multiplied by both coverages. The adsorbate's atoms vibrate harmonically on a rigid slab, with imaginary modes and those under 50 cm⁻¹ raised to that, which understates the entropy of what is loosely bound.", "°C": [200, 300, 400], "forward": {"rev-vdW-DF2_zero_point_change_to_the_top_eV": -0.14, "rev-vdW-DF2_prefactor_over_the_top_at_300_°C_per_s": "1.0e+13", "log10_rate_constant_per_s": {"rev-vdW-DF2": [-0.5, 1.9, 3.6], "r²SCAN+rVV10": [-0.9, 1.6, 3.4], "optB88-vdW": [-1.0, 1.5, 3.3], "RPBE": [-0.8, 1.7, 3.4], "range": [0.5, 0.4, 0.3], "range_without_RPBE": [0.5, 0.4, 0.3]}}, "backward": {"rev-vdW-DF2_zero_point_change_to_the_top_eV": -0.15, "rev-vdW-DF2_prefactor_over_the_top_at_300_°C_per_s": "7.0e+12", "log10_rate_constant_per_s": {"rev-vdW-DF2": [2.2, 4.1, 5.4], "r²SCAN+rVV10": [0.9, 3.1, 4.6], "optB88-vdW": [2.1, 4.1, 5.4], "RPBE": [2.0, 3.9, 5.3], "range": [1.3, 1.0, 0.8], "range_without_RPBE": [1.3, 1.0, 0.8]}}}, "in_rev-vdW-DF2": {"apart": {"CHCCHCHCCH2C*": "C to 2 Ir (×4); C to 1 Ir (×2)", "O*": "O to 2 Ir", "CCH2CCHCHCC*": "C to 2 Ir (×4); C to 1 Ir (×2)", "OH*": "O to 2 Ir"}, "along_the_path": {"before": {"eV_against_the_top_on_the_structures_mesh": -1.05, "parting_C11–H12_Å": 1.1, "forming_H12–O13_Å": 2.84, "bonded": "C to 2 Ir (×4); C to 1 Ir (×2); O to 2 Ir"}, "top": {"eV_against_the_top_on_the_structures_mesh": 0.0, "parting_C11–H12_Å": 1.39, "forming_H12–O13_Å": 1.26, "bonded": "C to 2 Ir (×4); C to 1 Ir (×2); O to 2 Ir"}, "after": {"eV_against_the_top_on_the_structures_mesh": -1.12, "parting_C11–H12_Å": 3.35, "forming_H12–O13_Å": 0.98, "bonded": "C to 2 Ir (×4); C to 1 Ir (×2); O to 2 Ir"}}, "at_the_top": {"bonds_to_the_slab_Å": {"C1–Ir(s)": [1.92, 1.93], "C5–Ir(s)": [2.06, 2.18], "C6–Ir(s)": [2.29], "C8–Ir(s)": [2.2], "C10–Ir(s)": [2.0, 2.32], "C11–Ir(s)": [2.0, 2.14], "O13–Ir(s)": [2.02, 2.05]}, "own_bonds_Å": {"C1–C2": 1.48, "C2–C5": 1.54, "C5–C6": 1.44, "C6–C8": 1.47, "C8–C10": 1.41, "C10–C11": 1.39, "C11–H12": 1.39}, "bader_charge_e": -1.35, "bader_charges_e": {"C1": -0.29, "C2": 0.06, "C5": -0.22, "C6": -0.06, "C8": -0.03, "C10": -0.26, "C11": -0.35, "O13": -0.85}, "work_function_eV": {"clean": 5.81, "with_it": 4.97}, "d_band_centre_of_the_bonded_atoms_when_clean_eV": -2.02, "largest_move_of_a_slab_atom_Å": 0.15, "wavenumbers_cm-1": "1501i 163 210 227 289 333 355 366 383 411 451 460 486 504 518 535 556 597 681 817 860 889 924 959 1029 1093 1136 1193 1196 1237 1277 1296 1362 1406 1499 2914 2964 3013 3034", "structure_Å": "C1 0.00 0.00 1.38; C2 0.98 0.08 2.48; H3 0.90 1.02 3.06; H4 0.92 -0.78 3.17; C5 2.30 0.07 1.68; C6 3.28 -0.87 2.15; H7 2.91 -1.60 2.88; C8 4.75 -0.78 2.17; H9 5.24 -1.40 2.93; C10 5.47 0.30 1.61; C11 6.50 1.23 1.52; H12 6.48 2.59 1.83; O13 6.46 3.81 1.52; Ir(s) -0.38 -1.40 0.12; Ir(s) -0.40 1.37 0.08; Ir(s) 2.39 -1.45 0.12; Ir(s) 2.38 1.38 0.09; Ir(s) 5.14 -1.44 0.11; Ir(s) 5.00 1.41 0.01; Ir(s) 7.87 1.30 0.05; Ir(s) 5.05 4.09 0.07; Ir(s) 7.87 4.08 0.09"}}, "run_times": ["a search for a fragment's poses with the learned potential PET-MAD (92 atoms): 832 s on 16 vCPUs (AMD EPYC).", "a search for a step's saddles with the learned potential PET-MAD (93 atoms): 1,390 s on 16 vCPUs (AMD EPYC).", "rev-vdW-DF2 search for a saddle and its ends in our DFT code, with the learned potential PET-MAD choosing the steps (93 atoms): 991 s on 16 vCPUs (AMD EPYC).", "rev-vdW-DF2 relaxation of a slab in our DFT code (80 atoms): 58 s on 16 vCPUs (Intel Xeon).", "rev-vdW-DF2 single point on a slab in our DFT code, with a search for lower electronic states, 3 runs (80 to 93 atoms): 29 to 641 s each on 16 vCPUs (AMD EPYC).", "r²SCAN+rVV10 single point on a slab in our DFT code, with a search for lower electronic states, 2 runs (80 to 93 atoms): 193 to 287 s each on 16 vCPUs (AMD EPYC, Intel Xeon).", "optB88-vdW single point on a slab in our DFT code, with a search for lower electronic states, 2 runs (80 to 93 atoms): 49 to 67 s each on 16 vCPUs (AMD EPYC).", "RPBE single point on a slab in our DFT code, with a search for lower electronic states, 2 runs (80 to 93 atoms): 56 to 124 s each on 16 vCPUs (AMD EPYC, Intel Xeon).", "searches for saddles and their ends with a learned potential, and not DFT (93 atoms): 15 s on one shared H100.", "rev-vdW-DF2 force constants of an adsorbate by finite differences in our DFT code, 3 runs (93 atoms): 614 to 912 s each on 16 vCPUs (AMD EPYC, Intel Xeon)."]}